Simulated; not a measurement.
{"formula": "BaZnF6", "space_group": "R-3m", "property": "Bader charges", "method": {"name": "r²SCAN, with Bader's analysis of the density", "program": "our DFT code", "known_error": "In our tests on over 100 crystals, our DFT code's and VASP's mean charges of an element differed by 0.01 e in the median, and by about 0.3 e at most, in perchlorates, where our DFT code's match a calculation with all the electrons."}, "notes": ["A Bader charge is not an oxidation state: in a salt it's usually smaller, and in an alloy it also counts how the atoms share the space.", "Our own script averages the atoms' charges, and gives any maximum of the density on a bond between two like atoms of a non-metal or metalloid to those atoms.", "The remaining notes are on the crystal's structure and ground state.", "r²SCAN can choose the wrong magnetic order, or give one to a crystal that really has none."], "caution": "The crystal's structure or ground state is in some doubt; see the notes after the results.", "values": {"mean_charges_e": {"Ba": 1.79, "Zn": 1.83, "F": -0.6}, "mean_basin_volumes_Å3": {"Ba": 22.5, "Zn": 6.7, "F": 13.8}}, "structure": {"cell": {"a": 7.42, "c": 7.068}, "sites": [["Ba", "3a", 0, 0, 0], ["Zn", "3b", 0, 0, 0.5], ["F", "18h", 0.1158, 0.8842, 0.661]], "relaxed_in": "r²SCAN", "starting_structure": "a calculated one from the Alexandria database"}, "ground_state": {"method": "r²SCAN", "program": "our DFT code", "energy_above_hull_meV_per_atom": 75, "magnetic_order": "antiferromagnetic"}, "notes_on_the_results": {"notes": ["The remaining notes are on the crystal's structure and ground state.", "In r²SCAN, a gap as narrow as this crystal's is often half the real one, or less."]}, "run_times": {"this_property": ["Our DFT code, r²SCAN single point with Bader charges (32 atoms, 108 k-points, spin-polarised): 23 s on 16 vCPUs (AMD EPYC)."]}}